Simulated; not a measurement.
{"formula": "Tl2AcPuS4", "space_group": "P2/m", "property": "Bader charges", "method": {"name": "r²SCAN+rVV10, with Bader's analysis of the density", "program": "our DFT code", "known_error": "In our tests on over 100 crystals, our DFT code's and VASP's mean charges of an element differed by 0.01 e in the median, and by about 0.3 e at most, in perchlorates, where our DFT code's match a calculation with all the electrons."}, "notes": ["A Bader charge is not an oxidation state: in a salt it's usually smaller, and in an alloy it also counts how the atoms share the space.", "Our own script averages the atoms' charges, and gives any maximum of the density on a bond between two like atoms of a non-metal or metalloid to those atoms.", "The values leave out spin–orbit coupling.", "The remaining notes are on the crystal's structure and ground state.", "A partly filled 5f shell has several states in r²SCAN, and a calculation can end in one that is up to 0.1 eV per atom above the lowest, with another gap and another ranking of the magnetic orders.", "r²SCAN puts the filled 5f levels of plutonium too high and the empty ones too low, so the real gap may be much wider than r²SCAN's.", "With spin–orbit coupling a gap in r²SCAN+rVV10 is usually too narrow, so it needn't be nearer the real one than the gap without.", "r²SCAN+rVV10 can choose the wrong magnetic order, or give one to a crystal that really has none."], "caution": "The crystal's structure or ground state is in some doubt; see the notes after the results.", "values": {"mean_charges_e": {"Tl": 0.59, "Ac": 2.04, "Pu": 1.83, "S": -1.26}, "mean_basin_volumes_Å3": {"Tl": 31.6, "Ac": 24.5, "Pu": 21.1, "S": 30.6}}, "structure": {"cell": {"a": 7.4, "b": 4.255, "c": 7.75, "beta": 108.55}, "sites": [["Tl", "1a", 0, 0, 0], ["Tl", "1e", 0.5, 0.5, 0], ["Ac", "1f", 0, 0.5, 0.5], ["Pu", "1g", 0.5, 0, 0.5], ["S", "2m", 0.2515, 0, 0.7115], ["S", "2n", 0.2789, 0.5, 0.2957]], "relaxed_in": "r²SCAN+rVV10", "starting_structure": "a calculated one from the Alexandria database"}, "ground_state": {"method": "r²SCAN+rVV10", "program": "our DFT code", "energy_above_hull_meV_per_atom": 37, "magnetic_order": "ferromagnetic", "kind_of_order_is_decided_in_this_method": false}, "notes_on_the_results": {"notes": ["The remaining notes are on the crystal's structure and ground state.", "The ground state's moments on plutonium are the spins alone, without the orbital moments that spin–orbit coupling brings. The real moments on plutonium, and their order, may be quite different, or they may vanish.", "The magnetic order is undecided, since the lowest states are too close to rank with confidence."]}, "run_times": {"this_property": ["Our DFT code, r²SCAN+rVV10 single point with Bader charges (8 atoms, 210 k-points, spin-polarised): 34 s on 16 vCPUs (AMD EPYC)."]}}